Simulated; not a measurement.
{"material": "amorphous As₂₆Te₅₀Se₂₄", "nominal_atomic_percent": {"As": 26.0, "Se": 24.0, "Te": 50.0}, "how_its_cells_were_made": "A learned potential (a NEP) cooled 6 melts of about 100 atoms (starting temperature 1200 K) at 0.7 K/ps, under 0.3 GPa, and another, PET-MAD, annealed them. VASP, in r²SCAN+rVV10 without spin, then relaxed each glass's atoms and volume at 0 K. The melts were cooled under a load, which was chosen to bring six trial glasses near their measured densities. So fast a quench leaves more disorder than a real glass has, and the composition may really crystallise or unmix.", "cell": "Number 5 of 6. One cell's values scatter about the glass's.", "atoms_in_the_cell": {"As": 26, "Se": 24, "Te": 50}, "structure": {"method": "A learned potential's quench, last relaxed in r²SCAN+rVV10 by our DFT code.", "cubic_cell_side_angstrom": 14.957, "positions_angstrom": {"As": [[0.31, 13.55, 14.52], [1.72, 9.59, 7.44], [7.77, 5.0, 13.41], [3.18, 12.84, 6.48], [5.71, 11.44, 5.33], [11.98, 14.14, 11.51], [4.73, 4.13, 4.17], [6.74, 1.09, 6.94], [2.7, 12.44, 2.3], [12.32, 3.56, 3.8], [8.21, 0.49, 14.0], [10.79, 13.47, 0.72], [4.14, 3.51, 11.86], [14.19, 1.67, 12.8], [11.87, 0.43, 8.03], [5.57, 6.38, 10.74], [9.56, 1.95, 5.4], [3.08, 4.87, 2.49], [4.55, 11.7, 11.34], [12.91, 13.41, 3.59], [6.44, 11.2, 1.99], [7.4, 10.28, 8.97], [13.14, 9.5, 7.87], [3.52, 0.48, 8.84], [5.48, 2.57, 1.02], [14.89, 5.56, 13.1]], "Se": [[1.43, 14.35, 1.52], [6.55, 4.09, 2.59], [7.47, 0.95, 4.65], [10.9, 1.62, 3.4], [1.24, 4.87, 4.07], [7.14, 7.11, 9.07], [10.36, 11.64, 14.08], [1.62, 14.23, 7.88], [3.27, 2.47, 1.96], [0.26, 4.02, 14.87], [14.77, 8.33, 6.52], [8.43, 13.98, 0.93], [6.09, 4.06, 10.51], [10.76, 12.5, 2.93], [12.96, 6.8, 13.91], [8.27, 12.55, 8.79], [4.84, 10.08, 3.41], [4.37, 1.28, 6.51], [11.63, 13.28, 9.27], [14.46, 11.62, 3.06], [1.73, 11.17, 5.6], [7.27, 12.51, 3.87], [9.89, 14.94, 6.74], [13.5, 0.24, 14.62]], "Te": [[12.5, 7.58, 9.53], [9.51, 8.69, 11.93], [14.82, 6.04, 9.2], [13.82, 8.27, 2.65], [5.1, 1.11, 12.29], [1.59, 8.46, 2.38], [0.46, 0.95, 5.5], [8.29, 1.14, 10.35], [4.35, 10.61, 9.01], [10.24, 11.32, 6.12], [4.05, 9.26, 14.39], [10.08, 5.97, 11.7], [1.68, 2.13, 13.53], [10.86, 2.08, 9.92], [2.43, 7.27, 4.74], [12.8, 12.57, 6.09], [9.53, 5.58, 4.24], [2.71, 14.76, 11.76], [3.88, 4.47, 7.52], [9.01, 5.41, 9.09], [13.93, 11.49, 0.56], [14.48, 14.86, 10.88], [2.46, 2.84, 9.4], [6.16, 13.55, 7.73], [14.68, 2.46, 3.22], [12.81, 6.04, 1.38], [14.79, 3.07, 7.19], [12.39, 11.7, 12.51], [4.8, 12.89, 0.73], [3.59, 14.09, 4.17], [10.86, 9.42, 4.21], [2.41, 7.1, 13.38], [3.45, 6.64, 9.11], [5.07, 4.57, 14.3], [2.14, 11.18, 12.41], [8.05, 7.26, 14.8], [7.39, 9.61, 6.41], [1.24, 8.82, 11.33], [13.88, 4.17, 11.0], [9.25, 3.93, 0.37], [0.09, 10.87, 9.14], [7.69, 4.8, 6.13], [12.17, 3.55, 6.45], [11.23, 7.15, 5.74], [10.43, 1.87, 14.0], [5.48, 6.41, 5.28], [8.64, 13.86, 11.93], [5.76, 7.72, 1.19], [6.05, 9.77, 12.51], [10.1, 9.79, 9.49]]}}, "density": {"method": "The volume that VASP's r²SCAN+rVV10 gave after the learned potential's quench.", "known_error": "It was about 4% under the measured density in 32 chalcogenide glasses and films.", "g_per_cm3": 5.07}, "thermal_conductivity": {"method": "Calculated by the harmonic theory of Allen and Feldman, in r²SCAN+rVV10 without spin, by our plane-wave PAW DFT code. That relaxed the cell's atoms again at its volume, to 0.003 eV/Å, and found its force constants by perturbation theory, at 300 eV and Γ. They were interpolated to 4×4×4 wavevectors, with the long-ranged forces of the Born charges. A mode's diffusivity sums its couplings to the others by the heat flux, and we gave that sum's delta function a Gaussian's standard deviation of 0.3 meV, which is four spacings of the lower half of the modes. The modes have Bose–Einstein statistics, and the structure is frozen at every temperature. Anharmonicity, the long free paths of sound waves, any electrons' heat and a film's interfaces are left out.", "known_error": "It usually reads low, and it failed its check on changes. For about 35 chalcogenide glasses and films at room temperature, it gave a median of about 0.75 of the measured value, and 0.6 to 1.15 for eight in ten. Most bulk selenides read about 0.7, as did Ge₂Sb₂Te₅, the best-measured film, while one laboratory's films and two Te-rich glasses mostly read high. It followed the changes among bulk Ge–Ga–Se glasses, but among like tellurides it did worse than assuming none. Other temperatures are unchecked, and many such glasses soften or crystallise below 600 K.", "at_300_k_w_per_m_k": 0.127, "along_x_y_and_z_at_300_k_w_per_m_k": [0.139, 0.113, 0.128], "by_temperature_w_per_m_k": {"100 K": 0.119, "150 K": 0.124, "200 K": 0.126, "250 K": 0.127, "300 K": 0.127, "400 K": 0.127, "500 K": 0.128, "600 K": 0.128}}, "dielectric_response": {"method": "Perturbation theory in r²SCAN+rVV10 by our DFT code, on one shifted k-point, with the ions' part from the harmonic modes at Γ. One soft mode can dominate that part in a cell.", "known_error": "These weren't checked against measurements, and defect levels in a quenched cell's gap can inflate them. In 99 chalcogenide cells the electronic constant was a median 6% above that of a method in VASP, and the static one 9%. In this cell, the program warned that the k-points may be too few for this response.", "electronic_dielectric_constant": 12.8, "static_dielectric_constant": 24.1, "mean_born_charges_e": {"As": 1.85, "Se": -1.37, "Te": -0.31}}, "run_times": ["r²SCAN+rVV10 relaxation, perturbation theory with a field and Allen–Feldman sums in our DFT code (100 atoms): 3,262 s on 16 vCPUs (AMD EPYC)."]}